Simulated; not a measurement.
{"formula": "C9H7CrNO3", "space_group": "P-1", "property": "spin–orbit splittings at the band edges", "method": {"name": "r²SCAN with spin–orbit coupling", "program": "dft", "known_error": "In our tests on 11 semiconductors with no atom heavier than tellurium, r²SCAN's split-off energies were typically 5% under the measured ones (in Carrier and Wei, arXiv:cond-mat/0403409), while its gaps are usually too narrow, and its spin splittings have had only one test against measurement (Sakano et al., arXiv:1205.3005)."}, "notes": ["The bands, and so the gap, were made self-consistent with spin–orbit coupling, with no atom moved.", "The crystal has an inversion, which with time reversal keeps every level twofold, so no band's spins are split.", "Coordinates of k are in the reciprocal axes of the conventional cell.", "The remaining notes are on the crystal's structure and ground state.", "In a crystal of molecules, the gap in r²SCAN+rVV10 was typically 35 to 45% narrower than by G₀W₀ in our tests."], "structure": {"cell": {"a": 6.914, "b": 7.149, "c": 9.278, "alpha": 82.63, "beta": 84.5, "gamma": 70.52}, "sites": [["N", "2i", 0.0516, 0.2595, 0.2802], ["H", "2i", 0.0273, 0.3428, 0.1832], ["H", "2i", 0.0563, 0.3287, 0.3673], ["H", "2i", 0.1276, 0.0499, 0.0522], ["H", "2i", 0.2131, 0.0124, 0.5101], ["H", "2i", 0.2492, 0.6811, 0.0651], ["H", "2i", 0.3343, 0.6463, 0.5228], ["H", "2i", 0.3448, 0.474, 0.3008], ["Cr", "2i", 0.4803, 0.8324, 0.2489], ["C", "2i", 0.1388, 0.0604, 0.2837], ["C", "2i", 0.1655, 0.9617, 0.1557], ["C", "2i", 0.2146, 0.9413, 0.4139], ["C", "2i", 0.2337, 0.7524, 0.1636], ["C", "2i", 0.2838, 0.7318, 0.4203], ["C", "2i", 0.2886, 0.6348, 0.2967], ["C", "2i", 0.3071, 0.2764, 0.6374], ["C", "2i", 0.344, 0.2926, 0.8918], ["C", "2i", 0.4369, 0.949, 0.7919], ["O", "2i", 0.1633, 0.3489, 0.5678], ["O", "2i", 0.2224, 0.3818, 0.9756], ["O", "2i", 0.3807, 0.8113, 0.8142]], "relaxed_in": "r²SCAN+rVV10", "starting_structure": "a measured one from the Crystallography Open Database"}, "values": {"r²SCAN_gap_without_the_coupling_eV": 3.18, "r²SCAN_gap_with_the_coupling_eV": 3.18, "valence_top_at": "near k = (0.37, −0.04, 0.29)", "conduction_bottom_at": "near k = (−0.48, 0.06, 0.02)", "valence_spin_splitting_meV": 0, "valence_spin_splitting_coefficient_α_eV_Å": 0, "conduction_spin_splitting_meV": 0, "conduction_spin_splitting_coefficient_α_eV_Å": 0}, "ground_state": {"method": "r²SCAN+rVV10", "program": "dft", "energy_above_hull_meV_per_atom": 322, "magnetic_order": "none"}, "notes_on_the_results": {"notes": ["Without the coupling, neither edge is a threefold level that lies clear of the other bands, so no split-off energy is given.", "The remaining notes are on the crystal's structure and ground state.", "Its volume ends 6% smaller than in the measured structure from which it began. The calculation leaves out thermal and zero-point expansion."]}, "run_times": {"this_property": ["r²SCAN single point, 2 runs (42 atoms): 6 s (24 k-points) and 16 s (100 k-points) on 16 vCPUs.", "r²SCAN single point with band energies, 2 runs (42 atoms, 24 k-points): 11 s (bands at 45 k-points) and 20 s (bands at 92 k-points) on 16 vCPUs (AMD EPYC).", "r²SCAN+SOC single point with band energies (42 atoms, 24 k-points, with a search for the band edges over many further k-points): 31 s on 16 vCPUs (AMD EPYC).", "Together these used 22 vCPU-minutes."]}}